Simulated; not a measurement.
{"material": "amorphous Hf₈₂Zr₁₈ oxide", "nominal_atomic_percent": {"Hf": 27.33, "O": 66.67, "Zr": 6.0}, "how_its_cells_were_made": "The learned potential PET-MAD-S 1.6 cooled 6 melts of about 100 atoms (starting temperature 4000 to 4400 K) at 89 to 290 K/ps, with its pressure corrected to DFT's, to 45% of their starting temperature, and then to 300 K in a few ps. VASP, in r²SCAN+rVV10 without spin, then relaxed each glass's atoms and volume at 0 K. Springs kept the hot anions from pairing. So fast a quench leaves more disorder than a real glass has, and the composition may really crystallise or unmix.", "cell": "Number 5 of 6. One cell's values scatter about the glass's.", "atoms_in_the_cell": {"Hf": 28, "O": 68, "Zr": 6}, "structure": {"method": "A learned potential's quench, last relaxed in r²SCAN+rVV10 by our DFT code.", "cubic_cell_side_angstrom": 10.866, "positions_angstrom": {"Hf": [[9.58, 4.31, 3.42], [2.63, 6.76, 8.65], [8.43, 6.8, 0.98], [7.28, 8.35, 4.32], [6.81, 0.44, 3.19], [0.13, 7.66, 3.57], [1.36, 1.98, 7.28], [8.34, 2.82, 1.0], [5.51, 5.71, 9.74], [2.74, 9.34, 2.73], [10.0, 4.83, 9.04], [7.36, 5.62, 6.48], [2.36, 3.47, 10.49], [7.15, 8.38, 9.15], [5.0, 3.45, 1.62], [4.07, 6.86, 5.3], [6.18, 3.04, 4.82], [9.59, 10.01, 1.18], [9.56, 10.79, 4.55], [9.79, 7.76, 6.55], [2.13, 9.62, 5.96], [1.62, 10.4, 10.3], [4.07, 3.85, 7.41], [5.85, 0.29, 6.55], [2.48, 5.47, 2.94], [9.06, 2.6, 6.27], [7.27, 2.59, 8.77], [4.18, 9.34, 8.56]], "O": [[6.02, 0.09, 1.38], [6.89, 6.51, 8.27], [5.62, 4.63, 5.95], [10.45, 3.71, 5.17], [1.45, 1.66, 0.27], [6.74, 2.59, 2.57], [5.89, 1.03, 8.54], [3.48, 5.09, 9.61], [8.77, 1.29, 8.24], [10.27, 0.89, 6.24], [8.8, 8.88, 8.04], [1.83, 3.02, 3.38], [3.09, 4.39, 1.34], [10.76, 3.3, 7.58], [6.59, 7.14, 10.81], [4.05, 2.22, 0.42], [4.21, 6.26, 3.39], [8.41, 1.58, 4.36], [0.65, 4.33, 10.29], [10.51, 0.33, 2.9], [5.79, 9.45, 3.34], [8.31, 9.98, 2.91], [9.25, 6.34, 10.1], [1.24, 10.03, 1.38], [8.12, 8.96, 0.21], [0.29, 9.29, 6.93], [0.18, 5.6, 3.23], [6.01, 7.28, 5.54], [3.51, 0.01, 9.74], [8.41, 6.76, 5.22], [6.09, 9.36, 7.67], [5.72, 9.58, 10.12], [3.92, 10.48, 6.86], [1.97, 0.81, 5.72], [5.39, 1.02, 4.49], [7.36, 10.25, 5.34], [3.66, 5.78, 7.11], [0.44, 6.99, 5.51], [3.0, 8.12, 7.1], [9.56, 5.93, 7.26], [8.22, 3.99, 7.59], [2.8, 0.57, 3.09], [1.02, 5.74, 8.06], [1.04, 9.41, 4.2], [6.64, 2.32, 10.74], [2.19, 8.62, 9.5], [9.45, 8.76, 4.74], [3.4, 8.69, 4.62], [7.03, 2.06, 6.49], [2.29, 3.44, 6.15], [9.88, 7.95, 1.91], [1.87, 7.42, 2.58], [8.78, 0.93, 0.91], [2.76, 2.71, 8.6], [10.43, 10.1, 10.15], [5.85, 4.83, 0.61], [7.96, 4.12, 4.89], [4.49, 3.43, 3.63], [5.7, 3.97, 8.64], [2.38, 5.59, 4.92], [7.16, 7.47, 2.5], [3.98, 8.82, 1.3], [1.05, 0.45, 8.51], [8.48, 4.92, 1.82], [10.12, 2.89, 2.2], [4.55, 2.3, 6.22], [8.77, 3.48, 10.03], [4.55, 7.42, 9.19]], "Zr": [[1.06, 1.55, 2.22], [5.28, 0.77, 10.49], [3.21, 2.02, 4.53], [5.94, 8.82, 1.34], [0.83, 5.02, 6.15], [10.0, 10.58, 8.21]]}}, "density": {"method": "The volume that VASP's r²SCAN+rVV10 gave after the learned potential's quench.", "known_error": "It was 4% from the measured density (root mean square) in 45 oxide glasses and dense films.", "g_per_cm3": 8.59}, "thermal_conductivity": {"method": "Calculated by the harmonic theory of Allen and Feldman, in r²SCAN+rVV10 without spin, by our plane-wave PAW DFT code. That relaxed the cell's atoms again at its volume, to 0.003 eV/Å, and found its force constants by perturbation theory, at 500 eV and Γ. They were interpolated to 4×4×4 wavevectors, with the long-ranged forces of the Born charges. A mode's diffusivity sums its couplings to the others by the heat flux, and we gave that sum's delta function a Gaussian's standard deviation of 1.1 meV, which is four spacings of the lower half of the modes. The modes have Bose–Einstein statistics, and the structure is frozen at every temperature. Anharmonicity, the long free paths of sound waves, any electrons' heat and a film's interfaces are left out.", "known_error": "It usually reads low, and it failed its check on films. For about 55 bulk oxide glasses at room temperature, it gave a median 0.8 of the measured value, and 0.65 to 1.1 for eight in ten. About a quarter of those were measured as diffusivities, which we multiplied by our own heat capacities. For 19 oxide and nitride films the median was 0.8 too, but that range was 0.5 to 1.6, and it predicted the changes between one laboratory's films no better than assuming none. In–Zn and In–Ga–Zn oxides read 0.45 to 0.75, and no oxide of Hf or Zr could be checked. Other temperatures are nearly unchecked, and the cold values can be much lower still, as Si₃N₄'s was at 100 K.", "at_300_k_w_per_m_k": 0.83, "along_x_y_and_z_at_300_k_w_per_m_k": [0.817, 0.867, 0.805], "by_temperature_w_per_m_k": {"100 K": 0.406, "150 K": 0.563, "200 K": 0.681, "250 K": 0.767, "300 K": 0.83, "400 K": 0.908, "500 K": 0.951, "600 K": 0.977}}, "dielectric_response": {"method": "Perturbation theory in r²SCAN+rVV10 by our DFT code, on a shifted 2×2×2 mesh, with the ions' part from the harmonic modes at Γ. One soft mode can dominate that part in a cell.", "known_error": "These weren't themselves checked against measurements. In 356 oxide cells both constants were a median 2% above those of a method in VASP, whose static constant erred by about 25% against measured oxides. That one was 1.6 to 1.8 times too high for five of nine films with much La or Zr, and only 0.4 to 0.6 of the four highest measured constants, those of Nb₂O₅, SrTa₂O₆, LaLuO₃ and a bismuth borate.", "electronic_dielectric_constant": 4.36, "static_dielectric_constant": 19.6, "mean_born_charges_e": {"Hf": 5.02, "O": -2.51, "Zr": 4.98}}, "notes_on_the_results": {"remarks": ["1 of the 6 melts showed Bragg peaks at first, and ended amorphous only when cooled again, faster."]}, "run_times": ["r²SCAN+rVV10 relaxation, perturbation theory with a field and Allen–Feldman sums in our DFT code (102 atoms): 927 s on 16 vCPUs (AMD EPYC)."]}